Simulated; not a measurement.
{"material": "amorphous SiO₂/largely crystalline HfO₂ with an oxide layer of 50% Ba and 50% In", "family": "dipole layers between amorphous silica and largely crystalline hafnia", "design": {"dopant": "In", "codopant": "Ba", "share": 50}, "added_cations_1e14_per_cm2": {"Ba": 3.63, "In": 3.63}, "method": "Learned potentials made this structure. NEP89 quenched the two films, and PET-MAD relaxed them, and then, with every mass set to 25 u, melted the middle of the stack at 5000 K, held it at 3200 K for 4.5 ps, cooled it to 1400 K in 9 ps and then to 100 K, and relaxed it. r²SCAN at 500 eV (PAW, Γ point, dipole correction) then relaxed it for up to 12 steps, towards 0.12 eV/Å. Atoms tagged 0 stayed where the potentials put them, and those tagged 2 moved as one body. The undoped stacks' and crystalline oxides' values were calculated beforehand in the DFT code, with the same PAW files. A threshold shift is the vacuum step of a blank, which is the same stack with a layer of HfO₂, less this stack's.", "check_against_measurements": "This method missed its check: for six elements, differences between mean shifts were 0.32 V off, where 0.25 was allowed and predicting no change gives 0.44. That supports a large change's direction, and not its size. The other quantities are unchecked. No measured shift was compared for Ba. No measured shift was compared for In.", "limits": "There is no silicon channel, gate metal or fixed charge, and the layer was put at the interface by hand. The potentials have no explicit long-range electrostatics. PET-MAD's energies favour large dipoles more than r²SCAN's do, so it probably exaggerates differences between layers. The slab's free faces can set its gap. The melt's height is fixed by an assumed volume for each oxide, which the added thickness mostly repeats.", "note": "This is one small glass. Its step scatters from glass to glass by 0.6 to 1.2 V, depending on the layer, so only the mean of many is a prediction. A state's shares are as the DFT code divides it among the atoms, and another division would give other shares.", "zero_of_the_shifts": "The blank only adds HfO₂ to HfO₂, which should shift nothing, yet its vacuum step lies 0.26 ± 0.05 V from that of the stack with no layer, for an unknown cause. So the zero of these shifts is unsure by about that much, and those from the blank were mostly more negative than the measured ones.", "threshold_shift_of_all_cells_V": {"mean": -0.942, "standard_error": 0.076, "cells": 127, "mean_from_the_stack_with_no_layer": -0.672}, "r2SCAN": {"vacuum_step_hafnia_less_silica_eV": -0.725, "slab_gap_eV": 3.75, "highest_filled_state_shares": {"Si": 0.02, "O": 0.96, "Hf": 0.01, "Ba": 0.01, "In": 0.0}, "lowest_empty_state_shares": {"Si": 0.04, "O": 0.6, "Hf": 0.07, "Ba": 0.03, "In": 0.26}, "threshold_shift_V": -0.876, "largest_force_left_eV_per_angstrom": 0.061, "dopants": {"Ba": {"effective_coordination_number": 5.62, "oxygen_bond_angstrom": 2.724, "share_of_its_oxygens_on_Si": 0.73, "share_of_its_oxygens_on_Hf": 0.5}, "In": {"effective_coordination_number": 4.43, "oxygen_bond_angstrom": 2.091, "share_of_its_oxygens_on_Si": 0.33, "share_of_its_oxygens_on_Hf": 0.78}}, "Si_O_Si_bridges": 41, "oxygens_on_one_Si": 14, "O_O_bonds": 0}, "structure_from_the_learned_potentials": {"cell_angstrom": [10.5, 10.5, 29.0], "elements": "Si Si Si Si O Si O O O O O O O O Si O Si O O O O Si Si O Si O Si Si O Si O Si O O Si O O Si Si O Si O O O Si O Si O O O O O O O O Si O O O Si O O O O O O Si O O O Si O O O O Hf Hf Hf O O Hf O Hf O Hf O O Hf O O Hf Hf O O Hf Hf O O Hf Hf O O O O Hf O O Hf O Hf O O Hf O O O O O O O Hf O O O O Hf Hf O O O O O Hf Hf O O O O O O O O Hf Hf O Ba In O O In O O Ba O O In O Ba Ba O O In", "tags": "101101010100101010011001100100000010100100011100110111110010110101011110122222222111122111122121111111221112212121212212111211212211122212122222111111111111111111", "positions_angstrom": [[6.487, 9.199, 15.734], [0.029, 0.477, 6.108], [4.288, 1.098, 10.892], [1.446, 0.857, 9.691], [0.359, 4.674, 5.469], [0.51, 2.328, 12.09], [9.82, 3.483, 7.491], [4.214, 1.137, 12.53], [0.684, 6.24, 7.679], [9.174, 8.538, 12.281], [0.181, 1.954, 5.457], [3.672, 9.9, 7.76], [10.253, 7.225, 10.197], [10.15, 7.222, 5.48], [4.484, 3.808, 9.409], [7.643, 7.976, 5.558], [10.323, 6.069, 9.058], [6.54, 6.491, 7.356], [8.519, 3.264, 5.188], [4.967, 10.29, 10.144], [1.306, 8.267, 12.064], [5.299, 6.483, 8.368], [2.772, 0.63, 7.159], [5.87, 4.931, 18.188], [2.934, 1.022, 13.59], [7.267, 3.893, 7.41], [9.726, 9.904, 8.629], [1.808, 4.713, 10.79], [4.418, 3.445, 7.859], [9.18, 8.419, 5.984], [9.658, 9.838, 5.309], [4.358, 3.107, 6.289], [4.987, 6.878, 5.277], [2.139, 1.494, 8.387], [0.318, 6.123, 14.398], [1.559, 10.446, 6.317], [6.408, 10.246, 14.473], [0.732, 6.16, 6.049], [6.57, 6.749, 5.768], [5.282, 7.99, 9.01], [3.713, 6.039, 5.94], [9.44, 8.628, 7.604], [3.912, 6.239, 7.544], [4.954, 2.474, 10.29], [4.157, 9.174, 9.189], [0.55, 4.834, 9.833], [8.556, 4.02, 8.365], [9.779, 0.637, 7.553], [6.301, 3.068, 14.494], [9.479, 2.187, 12.55], [2.232, 6.563, 5.547], [0.395, 1.814, 10.495], [5.304, 5.252, 9.498], [4.026, 7.872, 12.478], [8.267, 3.23, 9.71], [10.321, 7.538, 11.832], [7.074, 5.351, 5.117], [8.817, 5.601, 8.688], [0.158, 4.743, 15.288], [9.993, 3.36, 5.88], [1.381, 3.728, 12.05], [2.726, 0.751, 10.641], [3.708, 4.437, 5.592], [0.705, 9.961, 9.346], [3.584, 1.677, 6.2], [10.314, 6.187, 12.792], [7.146, 3.866, 5.786], [3.002, 3.973, 10.011], [3.001, 8.436, 10.048], [8.579, 10.183, 9.707], [2.76, 7.71, 11.528], [5.812, 2.971, 5.555], [2.953, 0.564, 18.15], [0.856, 6.75, 23.83], [7.859, 6.75, 23.823], [4.359, 0.131, 22.352], [6.108, 2.796, 23.453], [7.858, 0.133, 22.354], [6.108, 4.266, 22.06], [9.61, 6.794, 21.867], [9.607, 2.795, 23.459], [7.904, 5.574, 20.309], [6.151, 6.318, 19.552], [6.402, 0.098, 18.84], [0.75, 9.811, 18.575], [6.11, 6.794, 21.867], [9.609, 4.266, 22.069], [8.336, 7.045, 16.497], [7.95, 9.316, 16.48], [7.825, 5.254, 16.013], [7.297, 1.511, 13.937], [7.859, 5.381, 22.35], [7.854, 3.943, 23.88], [2.308, 5.743, 17.971], [0.859, 5.383, 22.355], [6.054, 1.898, 19.626], [4.225, 5.559, 20.216], [7.095, 0.901, 12.035], [0.56, 4.582, 17.233], [2.602, 1.819, 19.813], [6.588, 2.337, 17.536], [0.828, 10.308, 16.63], [2.605, 1.546, 21.87], [2.607, 9.519, 22.069], [9.769, 2.344, 19.734], [1.05, 0.409, 20.225], [1.124, 3.072, 20.02], [0.856, 0.133, 22.356], [6.11, 1.543, 21.87], [4.524, 9.68, 18.635], [2.604, 6.797, 21.872], [8.63, 1.283, 15.334], [4.358, 5.382, 22.351], [1.437, 1.267, 12.901], [4.36, 6.748, 23.825], [4.276, 2.892, 19.366], [9.607, 9.518, 22.064], [4.359, 3.941, 23.878], [4.328, 0.421, 20.281], [6.109, 9.515, 22.063], [6.418, 3.983, 16.343], [9.589, 0.732, 18.59], [9.718, 3.489, 18.101], [0.858, 1.5, 23.83], [4.808, 7.855, 19.299], [9.483, 6.703, 19.6], [2.608, 2.795, 23.456], [7.816, 2.529, 20.104], [7.857, 9.192, 23.88], [0.855, 9.193, 23.881], [2.412, 8.595, 18.827], [1.909, 6.358, 14.385], [2.656, 6.785, 19.69], [2.607, 8.045, 23.457], [4.359, 9.19, 23.879], [0.858, 3.943, 23.883], [9.968, 8.543, 19.275], [7.858, 1.5, 23.829], [5.179, 9.471, 16.695], [4.357, 1.499, 23.824], [2.608, 4.268, 22.066], [9.608, 1.546, 21.873], [6.109, 8.044, 23.453], [9.607, 8.044, 23.453], [4.558, 4.636, 15.979], [6.679, 8.824, 11.927], [8.014, 0.78, 17.302], [6.54, 7.648, 15.284], [3.101, 2.232, 14.657], [2.256, 1.276, 16.321], [9.907, 7.296, 15.143], [0.833, 5.983, 20.198], [3.726, 4.501, 13.68], [2.077, 3.114, 17.318], [7.601, 7.218, 18.404], [8.481, 1.511, 10.677], [2.478, 6.078, 11.317], [3.592, 7.913, 15.155], [10.298, 9.838, 14.343], [2.732, 10.218, 14.484], [9.956, 6.253, 17.688], [3.813, 4.329, 17.919]]}, "structure_after_r2SCAN": {"cell_angstrom": [10.5, 10.5, 29.0], "elements": "Si Si Si Si O Si O O O O O O O O Si O Si O O O O Si Si O Si O Si Si O Si O Si O O Si O O Si Si O Si O O O Si O Si O O O O O O O O Si O O O Si O O O O O O Si O O O Si O O O O Hf Hf Hf O O Hf O Hf O Hf O O Hf O O Hf Hf O O Hf Hf O O Hf Hf O O O O Hf O O Hf O Hf O O Hf O O O O O O O Hf O O O O Hf Hf O O O O O Hf Hf O O O O O O O O Hf Hf O Ba In O O In O O Ba O O In O Ba Ba O O In", "tags": "101101010100101010011001100100000010100100011100110111110010110101011110122222222111122111122121111111221112212121212212111211212211122212122222111111111111111111", "positions_angstrom": [[6.816, 9.706, 15.623], [0.029, 0.477, 6.108], [4.377, 1.12, 10.816], [1.496, 0.855, 9.713], [0.359, 4.674, 5.469], [0.658, 2.454, 12.096], [9.82, 3.483, 7.491], [4.394, 1.151, 12.434], [0.684, 6.24, 7.679], [9.322, 8.756, 12.26], [0.181, 1.954, 5.457], [3.672, 9.9, 7.76], [10.268, 7.327, 10.16], [10.15, 7.222, 5.48], [4.488, 3.838, 9.392], [7.643, 7.976, 5.558], [10.312, 6.121, 9.064], [6.54, 6.491, 7.356], [8.519, 3.264, 5.188], [5.069, 10.336, 10.059], [1.426, 8.425, 11.985], [5.299, 6.483, 8.368], [2.772, 0.63, 7.159], [6.257, 5.6, 17.963], [3.166, 1.134, 13.532], [7.267, 3.893, 7.41], [9.726, 9.904, 8.629], [1.861, 4.834, 10.776], [4.418, 3.445, 7.859], [9.18, 8.419, 5.984], [9.658, 9.838, 5.309], [4.358, 3.107, 6.289], [4.987, 6.878, 5.277], [2.139, 1.494, 8.387], [0.624, 6.426, 14.298], [1.559, 10.446, 6.317], [6.759, 10.808, 14.436], [0.732, 6.16, 6.049], [6.57, 6.749, 5.768], [5.318, 8.001, 8.96], [3.713, 6.039, 5.94], [9.44, 8.628, 7.604], [3.912, 6.239, 7.544], [4.989, 2.523, 10.243], [4.233, 9.2, 9.164], [0.562, 4.923, 9.868], [8.556, 4.02, 8.365], [9.779, 0.637, 7.553], [6.711, 3.555, 14.329], [9.633, 2.343, 12.579], [2.232, 6.563, 5.547], [0.481, 1.852, 10.529], [5.332, 5.26, 9.487], [4.177, 7.953, 12.432], [8.297, 3.26, 9.722], [10.427, 7.725, 11.782], [7.074, 5.351, 5.117], [8.817, 5.601, 8.688], [0.44, 5.111, 15.258], [9.993, 3.36, 5.88], [1.466, 3.869, 12.049], [2.807, 0.75, 10.615], [3.708, 4.437, 5.592], [0.699, 9.994, 9.364], [3.584, 1.677, 6.2], [10.492, 6.379, 12.747], [7.146, 3.866, 5.786], [3.011, 4.034, 9.984], [3.075, 8.501, 10.03], [8.572, 10.186, 9.685], [2.877, 7.807, 11.526], [5.812, 2.971, 5.555], [3.316, 1.186, 18.032], [1.297, 7.432, 23.685], [8.3, 7.432, 23.678], [4.8, 0.813, 22.207], [6.549, 3.477, 23.308], [8.3, 0.815, 22.209], [6.549, 4.948, 21.915], [10.052, 7.476, 21.722], [10.049, 3.477, 23.314], [8.324, 6.194, 20.164], [6.576, 6.927, 19.39], [6.798, 0.691, 18.649], [1.148, 10.43, 18.474], [6.551, 7.476, 21.722], [10.05, 4.948, 21.924], [8.727, 7.569, 16.365], [8.298, 9.783, 16.349], [8.177, 5.823, 15.816], [7.738, 1.993, 13.794], [8.3, 6.063, 22.204], [8.296, 4.625, 23.735], [2.766, 6.401, 17.792], [1.3, 6.065, 22.21], [6.47, 2.497, 19.45], [4.661, 6.184, 20.073], [7.253, 1.139, 12.009], [0.942, 5.108, 17.171], [3.043, 2.476, 19.678], [6.973, 2.948, 17.392], [1.139, 10.872, 16.53], [3.046, 2.228, 21.725], [3.048, 10.201, 21.924], [10.205, 2.889, 19.598], [1.434, 1.11, 20.082], [1.565, 3.742, 19.726], [1.298, 0.815, 22.21], [6.551, 2.225, 21.724], [4.889, 10.277, 18.497], [3.046, 7.479, 21.726], [9.011, 1.746, 15.25], [4.8, 6.064, 22.206], [1.639, 1.437, 12.887], [4.801, 7.43, 23.68], [4.709, 3.533, 19.207], [10.048, 10.199, 21.918], [4.8, 4.622, 23.733], [4.777, 1.068, 20.126], [6.55, 10.197, 21.918], [6.801, 4.525, 16.136], [9.957, 1.276, 18.483], [10.078, 4.006, 17.944], [1.299, 2.182, 23.685], [5.219, 8.464, 19.164], [9.913, 7.307, 19.471], [3.049, 3.477, 23.31], [8.252, 3.073, 19.935], [8.298, 9.874, 23.735], [1.296, 9.875, 23.736], [2.844, 9.23, 18.718], [2.219, 6.607, 14.214], [3.103, 7.406, 19.546], [3.048, 8.727, 23.312], [4.8, 9.872, 23.734], [1.3, 4.625, 23.738], [10.411, 9.14, 19.166], [8.3, 2.182, 23.684], [5.51, 9.934, 16.588], [4.799, 2.18, 23.679], [3.05, 4.95, 21.921], [10.049, 2.228, 21.728], [6.55, 8.726, 23.308], [10.048, 8.726, 23.308], [4.945, 5.197, 15.75], [6.772, 9.094, 12.154], [8.382, 1.3, 17.176], [6.86, 8.186, 15.073], [3.423, 2.432, 14.477], [2.53, 1.85, 16.231], [10.316, 7.688, 15.023], [1.274, 6.594, 20.042], [4.031, 4.754, 13.505], [2.53, 3.744, 17.075], [8.031, 7.812, 18.267], [8.612, 1.524, 10.603], [2.577, 6.185, 11.264], [3.895, 8.079, 15.288], [10.584, 10.156, 14.281], [2.973, 10.337, 14.405], [10.348, 6.802, 17.562], [4.234, 4.941, 17.731]]}, "run_times": ["melt and quench of 2 cells with the learned potential PET-MAD, 64 runs (162 atoms): 2,210 to 11,181 s each on 4 vCPUs (AMD EPYC, Intel Xeon).", "r²SCAN relaxation, 127 runs (162 atoms): 112 to 1,257 s each on 16 vCPUs (AMD EPYC, Intel Xeon).", "HSE06 single point, 4 runs (162 atoms): 539 to 985 s each on 16 vCPUs (AMD EPYC, Intel Xeon)."]}